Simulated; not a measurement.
{"formula": "Tl2MnBr5", "space_group": "P4/mmm", "property": "band gap", "method": {"name": "HSE06, without phonons or spin–orbit coupling", "program": "dft", "known_error": "In our tests HSE06 and r²SCAN disagreed on which magnets are half-metals, as on Co₂MnSi and Co₂FeSi, and we have no test of one spin's gap against measurement."}, "notes": ["HSE06 exaggerates a metal's splitting of the spins, and can make a half-metal of one that really has no such gap, or no moments.", "The calculation keeps the crystal's symmetry, so it could miss a gap that needs orbitals or charges to order, or atoms to pair.", "The remaining notes are on the crystal's structure and ground state.", "r²SCAN+U+rVV10 can choose the wrong magnetic order, or give one to a crystal that really has none."], "caution": "The crystal's structure or ground state is in some doubt; see the notes after the results.", "values": {"band_gap_eV": 0.0, "gap_of_one_spin_eV": 3.72, "sizes_of_the_largest_moments_within_atomic_spheres_μB": {"Mn": 4.07}}, "structure": {"cell": {"a": 7.149, "c": 5.084}, "sites": [["Tl", "2e", 0, 0.5, 0.5], ["Mn", "1a", 0, 0, 0], ["Br", "1b", 0, 0, 0.5], ["Br", "4j", 0.2507, 0.2507, 0]], "relaxed_in": "r²SCAN+U+rVV10 (U = 1.7 eV on Mn)", "starting_structure": "a calculated one, made by putting other elements into a structure from the Materials Project or the Crystallography Open Database and relaxing it with the learned potential PET-OMat"}, "ground_state": {"method": "r²SCAN+U+rVV10", "program": "dft", "energy_above_hull_meV_per_atom": 98, "band_gap_eV": 0.0, "band_gap_with_spin_orbit_eV": 0.0, "magnetic_order": "ferromagnetic"}, "notes_on_the_results": {"notes": ["It is a half-metal in HSE06: the minority spin has a gap of 3.72 eV, with the Fermi level about 0.7 eV above the gap's lower edge.", "In r²SCAN+U+rVV10 it is a half-metal too.", "The remaining notes are on the crystal's structure and ground state.", "The Mn ions lie on a symmetry axis and, by a rough count from the net moment, may have their d level partly filled. Uniform strains that split it led to no clearly lower state, but no run started from a Jahn–Teller distortion that alternates from ion to ion. So r²SCAN+U+rVV10 could have missed a gap that needs such a distortion, or an order of the orbitals or charges.", "The crystal comes out as a metal with its U, which suits insulators: a U favours moments, and an order of charges or orbitals that would open a gap can be missed."]}, "run_times": {"this_property": ["HSE06 single point with band energies, 2 runs (8 atoms, 54 k-points, bands at 8 k-points, spin-polarised): 21 to 70 s each on 16 vCPUs.", "PBEsol+U single point, 2 runs (8 atoms, 8 k-points, spin-polarised): 8 to 9 s each on 4 vCPUs (Intel Xeon).", "PBEsol+U search for the lowest filling of the orbitals (8 atoms, 8 k-points, spin-polarised, light settings): 7 s on 4 vCPUs (Intel Xeon).", "Together these used 26 vCPU-minutes."]}}